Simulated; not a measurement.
{"material": "amorphous Si₆₅B₃₅ oxide", "family": "silicate glasses and oxynitrides", "design": {"base": "B", "second": "Si", "second_percent": 65, "third": null, "third_percent": 0, "fourth": null, "fourth_percent": 0, "nitrogen": 0}, "nominal_atomic_percent": {"B": 12.39, "O": 64.6, "Si": 23.01}, "method": "One cell of this glass, which learned potentials quenched from the melt and DFT then relaxed. One cell's values scatter about the glass's. Springs kept the hot anions from pairing. So fast a quench leaves more disorder than a real glass has, and the composition may really crystallise or unmix. VASP then calculated the cells in r²SCAN+rVV10 at one k-point, without spin. A learned potential proposes how the ions follow a strain or a field, and directions in which it slides are pinned. That can leave one cell's modulus a fifth too high. The moduli are Voigt's averages, an upper bound. Neighbours are counted within 1.32 times the cation's usual distance to its three nearest anions, and their means are over the cations. The mean bond length averages each kind of bond's median. The formation energy is from the elements' crystals and molecules, with no correction. The electrons' responses are plain r²SCAN's. The spectrum is of independent electrons on a finer mesh, with the empty bands raised by HSE06's shift. Tauc's line is fitted where α is 30,000 to 200,000 per cm, and no gap is given where it ends well below the cells' lowest transitions. The index is at 633 nm, from ε∞ in a finite field, with that spectrum's dispersion.", "check_against_measurements": {"summary": "Against measurements on dense films and bulk glasses of oxides and oxynitrides, this method's mean error, and its root-mean-square error in a change, were: density 1% low and 5% (45 cases); Young's modulus 18% low and 21% (29 cases); index 1% high and 3% (34 cases); dielectric constant κ 3% low and 37% (76 cases); Tauc gap 13% low and 23% (31 cases, and 1 with no value). Over amorphous materials of all sorts, they were 1% high and 2% for 50 bond lengths, and 1% high and 13% for 53 coordination numbers. No formation energy or thermal conductivity was compared.", "properties": {"density": {"bar": "met", "least_change_taken_as_resolved": "12%"}, "Young's modulus": {"bar": "missed, with an error in a change of 21% (23% among films), against a bar of 11% and 64% for predicting no change", "least_change_taken_as_resolved": "26%"}, "refractive index": {"bar": "missed, with an error in a change of 4.1% among films, against a bar of 3.5% and 19% for predicting no change", "least_change_taken_as_resolved": "7%"}, "dielectric constant κ": {"bar": "missed, with an error in a change of 37% (45% among films), against a bar of 15% and 90% for predicting no change", "least_change_taken_as_resolved": "57%"}, "Tauc gap": {"bar": "missed, with an error in a change of 23%, against a bar of 9% and 39% for predicting no change", "least_change_taken_as_resolved": "26%"}, "mean bond length": {"bar": "missed, with an error in a change of 2.7% among films, against a bar of 2% and 22% for predicting no change", "least_change_taken_as_resolved": "4%"}, "mean coordination number": {"bar": "missed, with an error in a change of 13% (15% among films), against a bar of 10% and 69% for predicting no change", "least_change_taken_as_resolved": "17%"}}}, "atoms_in_the_cell": {"B": 12, "O": 64, "Si": 23}, "density_g_per_cm3": 2.03, "youngs_modulus_gpa": 41.595, "mean_coordination": 3.657, "mean_bond_length_angstrom": 1.545, "formation_energy_ev_per_atom": -2.83, "static_dielectric_constant": 3.469, "refractive_index": 1.443, "tauc_gap_ev": 8.225, "bulk_modulus_gpa": 25.141, "shear_modulus_gpa": 16.988, "electronic_dielectric_constant": 2.061, "hse06_gap_between_levels_at_gamma_ev": 7.373, "failures": [], "structure_from_the_learned_potential": {"cubic_cell_side_angstrom": 11.372, "positions_angstrom": {"B": [[0.354, 5.414, 1.884], [0.868, 10.946, 10.385], [3.209, 9.265, 1.601], [11.322, 8.943, 0.108], [0.734, 7.606, 6.916], [2.327, 8.347, 8.656], [7.952, 1.112, 3.901], [10.892, 6.373, 8.607], [2.514, 5.168, 2.98], [3.427, 6.763, 1.261], [6.31, 5.039, 0.348], [2.686, 11.312, 6.193]], "O": [[0.383, 6.437, 7.54], [1.329, 4.692, 2.506], [9.526, 1.431, 10.26], [0.316, 1.342, 3.614], [2.764, 10.108, 2.588], [6.123, 9.724, 8.341], [6.93, 7.62, 3.762], [9.955, 7.346, 8.773], [6.003, 8.881, 5.896], [7.733, 7.811, 7.551], [9.137, 1.2, 3.244], [0.312, 0.432, 11.26], [8.508, 9.507, 9.414], [10.924, 5.319, 9.462], [9.043, 7.693, 2.215], [2.861, 5.055, 4.29], [9.215, 8.545, 4.672], [3.227, 9.302, 8.984], [7.314, 0.519, 9.249], [5.244, 0.613, 1.039], [11.084, 4.98, 0.759], [7.259, 5.558, 10.837], [4.477, 7.152, 4.639], [5.418, 2.828, 2.415], [3.207, 10.468, 5.248], [10.52, 2.187, 1.304], [5.042, 9.507, 3.588], [1.688, 0.023, 9.405], [4.278, 0.699, 3.485], [6.216, 4.85, 8.341], [8.775, 1.995, 7.71], [9.79, 9.426, 7.101], [3.422, 5.678, 2.085], [2.944, 7.934, 1.763], [0.057, 6.658, 2.387], [3.865, 6.627, 11.345], [4.35, 5.198, 6.445], [7.69, 3.767, 3.325], [3.336, 0.078, 7.393], [8.955, 5.922, 4.201], [10.508, 1.579, 5.903], [7.905, 1.324, 5.262], [1.664, 8.459, 7.455], [4.261, 0.096, 9.966], [3.924, 9.714, 0.534], [11.219, 9.263, 1.465], [0.58, 9.602, 10.477], [0.147, 7.987, 5.746], [5.182, 7.269, 7.824], [3.784, 5.374, 8.979], [6.338, 10.138, 10.916], [10.732, 7.693, 11.329], [0.221, 3.008, 10.447], [2.1, 7.295, 9.482], [10.977, 10.503, 4.986], [5.551, 4.114, 11.001], [8.906, 3.71, 5.696], [1.558, 0.657, 5.926], [1.883, 5.019, 10.724], [6.855, 0.746, 3.188], [6.27, 5.249, 1.682], [7.644, 3.121, 9.705], [5.503, 4.793, 4.177], [10.242, 3.625, 3.459]], "Si": [[10.433, 2.099, 2.894], [4.93, 10.844, 11.319], [10.522, 7.75, 1.601], [8.531, 7.422, 3.736], [10.385, 9.142, 5.608], [3.158, 10.92, 8.906], [0.171, 0.65, 5.089], [6.188, 4.16, 2.882], [5.469, 1.222, 2.519], [4.289, 5.564, 4.879], [0.326, 4.598, 10.672], [7.095, 10.32, 9.499], [3.795, 10.554, 3.756], [2.932, 6.076, 10.134], [10.822, 1.785, 11.156], [6.238, 8.417, 7.409], [4.899, 5.679, 7.873], [9.02, 2.143, 6.147], [8.957, 4.308, 4.186], [5.626, 8.279, 4.455], [6.686, 4.378, 9.808], [8.336, 1.758, 9.228], [9.029, 8.522, 8.223]]}}, "structure_relaxed_by_dft": {"cubic_cell_side_angstrom": 11.375, "positions_angstrom": {"B": [[0.347, 5.397, 1.89], [0.874, 10.945, 10.38], [3.195, 9.276, 1.595], [11.329, 8.937, 0.1], [0.742, 7.609, 6.921], [2.338, 8.359, 8.663], [7.955, 1.113, 3.902], [10.899, 6.37, 8.611], [2.509, 5.157, 2.986], [3.42, 6.77, 1.264], [6.321, 5.048, 0.356], [2.692, 11.325, 6.192]], "O": [[0.393, 6.439, 7.55], [1.323, 4.679, 2.51], [9.538, 1.446, 10.26], [0.322, 1.346, 3.615], [2.756, 10.122, 2.585], [6.132, 9.733, 8.343], [6.929, 7.627, 3.768], [9.967, 7.354, 8.772], [5.99, 8.884, 5.895], [7.738, 7.818, 7.545], [9.145, 1.214, 3.248], [0.312, 0.429, 11.252], [8.514, 9.506, 9.42], [10.924, 5.314, 9.467], [9.046, 7.692, 2.212], [2.861, 5.039, 4.298], [9.222, 8.55, 4.667], [3.244, 9.314, 8.986], [7.315, 0.518, 9.285], [5.255, 0.605, 1.039], [11.071, 4.966, 0.765], [7.271, 5.565, 10.835], [4.474, 7.147, 4.634], [5.422, 2.83, 2.413], [3.208, 10.48, 5.243], [10.531, 2.188, 1.303], [5.032, 9.504, 3.576], [1.702, 0.014, 9.406], [4.284, 0.698, 3.482], [6.209, 4.853, 8.35], [8.769, 1.981, 7.714], [9.793, 9.433, 7.102], [3.411, 5.692, 2.096], [2.927, 7.944, 1.756], [0.06, 6.652, 2.38], [3.873, 6.627, 11.353], [4.355, 5.202, 6.451], [7.696, 3.762, 3.33], [3.347, 0.085, 7.392], [8.949, 5.927, 4.205], [10.501, 1.571, 5.9], [7.903, 1.316, 5.266], [1.675, 8.463, 7.459], [4.276, 0.106, 9.965], [3.904, 9.73, 0.525], [11.236, 9.255, 1.465], [0.579, 9.6, 10.472], [0.143, 7.99, 5.755], [5.19, 7.274, 7.837], [3.773, 5.39, 8.985], [6.333, 10.12, 10.924], [10.725, 7.685, 11.327], [0.238, 3.008, 10.453], [2.103, 7.316, 9.502], [10.979, 10.509, 4.987], [5.554, 4.121, 11.006], [8.91, 3.706, 5.696], [1.556, 0.657, 5.929], [1.869, 5.052, 10.752], [6.862, 0.75, 3.179], [6.284, 5.253, 1.689], [7.65, 3.126, 9.709], [5.507, 4.792, 4.18], [10.249, 3.637, 3.452]], "Si": [[10.444, 2.105, 2.894], [4.929, 10.844, 11.321], [10.528, 7.746, 1.599], [8.53, 7.429, 3.735], [10.389, 9.147, 5.609], [3.176, 10.932, 8.903], [0.173, 0.652, 5.089], [6.195, 4.158, 2.886], [5.473, 1.222, 2.515], [4.288, 5.558, 4.883], [0.32, 4.6, 10.681], [7.099, 10.316, 9.513], [3.79, 10.559, 3.75], [2.928, 6.091, 10.147], [10.836, 1.786, 11.159], [6.24, 8.424, 7.409], [4.893, 5.686, 7.881], [9.016, 2.138, 6.151], [8.962, 4.311, 4.187], [5.617, 8.281, 4.452], [6.688, 4.382, 9.813], [8.336, 1.758, 9.237], [9.035, 8.523, 8.225]]}}, "run_times": ["melt and quench on the learned potential PET-MAD-S 1.6, 6 runs (96 to 99 atoms): 2,847 to 3,002 s each on 4 vCPUs (Intel Xeon).", "r²SCAN+rVV10 relaxation in VASP, 6 runs (96 to 99 atoms): 205 to 543 s each on 16 vCPUs (AMD EPYC, Intel Xeon).", "r²SCAN response to a field in VASP, 4 runs (96 to 99 atoms): 680 to 833 s each on 16 vCPUs (AMD EPYC, Intel Xeon).", "r²SCAN response to a field in VASP (again, by damped steps, as the Born charges had missed their sum rule), 3 runs (96 to 99 atoms): 810 to 1,598 s each on 16 vCPUs (AMD EPYC, Intel Xeon).", "r²SCAN+rVV10 force constants in VASP, 4 runs (96 to 99 atoms): 330 to 678 s each on 16 vCPUs (AMD EPYC, Intel Xeon).", "r²SCAN+rVV10 elastic constants in VASP, 5 runs (96 to 99 atoms): 683 to 1,122 s each on 16 vCPUs (AMD EPYC, Intel Xeon).", "HSE06 levels in VASP, 4 runs (96 to 99 atoms): 84 to 115 s each on 16 vCPUs (AMD EPYC, Intel Xeon).", "r²SCAN optical spectrum in VASP, 4 runs (96 to 99 atoms): 266 to 1,040 s each on 16 vCPUs (AMD EPYC, Intel Xeon).", "r²SCAN+rVV10 elastic constants in VASP, with no result: 1,125 s on 16 vCPUs (AMD EPYC)."]}